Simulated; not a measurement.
{"formula": "Nb3TeS", "space_group": "P2_1/m", "property": "orbital make-up of the electronic states", "method": {"name": "r²SCAN, with Löwdin's projections of the states", "program": "our DFT code", "known_error": "In our tests on 61 crystals, our DFT code and VASP agreed within 0.05 eV on a centre and 1 point on a share nine times in ten, but another choice of orbitals often changes a share by 10 to 60% of itself, and typically moves a centre by 0.1 eV, or by 0.3 for an early metal's d and 0.7 for a metal's p."}, "notes": ["Our DFT code projects the states on free atoms' orbitals, made orthogonal by Löwdin's method, and our own script averages over energy, so counts and shares are approximate.", "A shell's centre is the mean energy of the middle 80% of its filled states, over all its element's atoms, and its marks are the means around their 10% and 90% points. Its count includes its share of the bonds, so a formally empty shell has one too.", "Energies are from the Fermi level, and states are counted down to −17 eV. A shell may have gaps between its marks, so its centre is a mean and needn't be a level. Weight in a distant band can pull a mark far out, and the centre too.", "Densities of states are of both spins, and are converged to about 5%, except beside narrow peaks and in dips. Those at the Fermi level are averaged over about 0.1 eV, so beside a steep edge they take in its tail.", "The rest of the states lies in shells that aren't named, such as most elements' outer s, or in no orbital, as between the atoms. Most metals' empty p shells aren't projected on, so their neighbours' counts and shares take in part of that weight.", "These states are calculated without spin–orbit coupling, which would split Te 5p."], "structure": {"cell": {"a": 5.79, "b": 4.707, "c": 7.63, "beta": 103.04}, "sites": [["Nb", "2e", 0.1012, 0.25, 0.0962], ["Nb", "2e", 0.6102, 0.25, 0.7346], ["Nb", "2e", 0.6228, 0.25, 0.1004], ["Te", "2e", 0.0983, 0.25, 0.7265], ["S", "2e", 0.438, 0.25, 0.3683]], "relaxed_in": "r²SCAN", "starting_structure": "a calculated one from the Alexandria database"}, "values": {"filled_shells": {"Nb 4d": {"electrons_per_atom": 4.3, "centre_eV": -2.55, "lower_mark_eV": -6.3, "upper_mark_eV": -0.8}, "Te 5s": {"electrons_per_atom": 1.7, "centre_eV": -12.77, "lower_mark_eV": -13.0, "upper_mark_eV": -9.6}, "Te 5p": {"electrons_per_atom": 4.1, "centre_eV": -4.53, "lower_mark_eV": -6.1, "upper_mark_eV": -2.2}, "S 3p": {"electrons_per_atom": 4.5, "centre_eV": -5.32, "lower_mark_eV": -7.0, "upper_mark_eV": -2.8}}, "states_at_the_fermi_level_per_eV_per_atom": 0.57, "mean_states_per_eV_per_atom_in_ranges_from_the_fermi_level": {"−1.5 to 0 eV": 0.6, "−0.3 to 0 eV": 0.28, "0 to 0.3 eV": 0.74, "0 to 1.5 eV": 0.78}, "shares_at_the_fermi_level_percent": {"Nb 4d": 84, "Te 5p": 4, "S 3p": 4, "the rest": 7}, "states_at_the_fermi_level_per_eV_per_atom_of_its_element": {"Nb 4d": 0.8, "Te 5s": 0.014, "Te 5p": 0.12, "S 3p": 0.11}}, "ground_state": {"method": "r²SCAN", "program": "our DFT code", "energy_above_hull_meV_per_atom": 90, "magnetic_order": "none"}, "notes_on_the_results": {"notes": ["Within 1.5 eV of the Fermi level the density of states, per eV and atom and averaged over about 0.1 eV, is highest (1.45) at the lower end of that range. Within 1.5 eV of the Fermi level it is lowest (0.22) at −0.25 eV."]}, "run_times": {"this_property": ["Our DFT code, r²SCAN single point with density of states (10 atoms, 280 k-points, 1,512-point k-mesh for the density of states): 49 s on 16 vCPUs (Intel Xeon)."]}}